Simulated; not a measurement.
{"formula": "TiNb3Fe8", "space_group": "R3m", "property": "electric field gradients and quadrupole couplings", "method": {"name": "r²SCAN", "program": "dft", "known_error": "In our tests on 74 crystals, none a known magnet or with a U, 83 quadrupole couplings lay typically 10% from the measured ones, but small ones can be far off, and in four salts with nearly degenerate d orbitals Fe's Mössbauer splittings were mostly 1.6 to 3 times too large."}, "notes": ["The gradients are for atoms at rest. Vzz is the tensor's principal value of largest size. A coupling is the size of eQVzz/h, for the isotope's tabulated quadrupole moment Q (Stone, IAEA, INDC(NDS)-0833, 2021). A site's number counts its element's sites in the structure's order.", "The gradients are those of the magnetic state, whose order, uneven filling of the orbitals or slight distortion can give a site a gradient or an asymmetry that the structure's symmetry forbids. Where it makes a site's atoms differ, the largest is given. An NQR line leaves out the hyperfine field of that order, which would split it.", "The remaining notes are on the crystal's structure and ground state.", "r²SCAN puts the magnetic metals Cr, Fe and Co too low in energy beside many of their compounds, so one that has been made can seem unstable, most of all where that element is among its competing phases.", "A non-collinear magnetic order, of which none was calculated, may be lower.", "r²SCAN can give a metal moments that are too large, or that the real one lacks, and can choose the wrong order."], "caution": "Some of these results are doubtful; see the notes after them.", "structure": {"cell": {"a": 4.86, "c": 23.848}, "sites": [["Ti", "3a", 0, 0, 0], ["Nb", "3a", 0, 0, 0.1254], ["Nb", "3a", 0, 0, 0.4997], ["Nb", "3a", 0, 0, 0.6245], ["Fe", "3a", 0, 0, 0.3124], ["Fe", "3a", 0, 0, 0.8125], ["Fe", "9b", 0.1663, 0.8337, 0.8964], ["Fe", "9b", 0.1667, 0.8333, 0.3951]], "relaxed_in": "r²SCAN", "starting_structure": "a guess, made by putting other elements into another crystal's structure, and relaxing or resizing it with learned potentials"}, "values": {"sites": {"Ti": {"Vzz_1e21_V_per_m2": 0.03}, "Nb1": {"Vzz_1e21_V_per_m2": 4.14, "asymmetry": 0.0, "Vzz_axis": "along c (towards a neighbouring Ti)", "isotope": "93Nb", "quadrupole_coupling_size_MHz": 32.0, "highest_NQR_line_MHz": 5.34}, "Nb2": {"Vzz_1e21_V_per_m2": 1.33, "asymmetry": 0.0, "Vzz_axis": "along c (towards a neighbouring Nb)", "isotope": "93Nb", "quadrupole_coupling_size_MHz": 10.3, "highest_NQR_line_MHz": 1.71}, "Nb3": {"Vzz_1e21_V_per_m2": -2.17, "asymmetry": 0.0, "Vzz_axis": "along c (towards a neighbouring Nb)", "isotope": "93Nb", "quadrupole_coupling_size_MHz": 16.8, "highest_NQR_line_MHz": 2.8}, "Fe1": {"Vzz_1e21_V_per_m2": -5.61, "asymmetry": 0.0}, "Fe2": {"Vzz_1e21_V_per_m2": -3.57, "asymmetry": 0.0}, "Fe3": {"Vzz_1e21_V_per_m2": -4.23, "asymmetry": 0.12}, "Fe4": {"Vzz_1e21_V_per_m2": -5.08, "asymmetry": 0.12}}}, "ground_state": {"method": "r²SCAN", "program": "dft", "energy_above_hull_meV_per_atom": 10, "magnetic_order": "ferrimagnetic"}, "notes_on_the_results": {"notes": ["By Löwdin's projections, Nb1's d orbitals hold 4.43 electrons, and dxy + dx²−y² − (dxz + dyz)/2 − dz² is +0.13, with z along the axis of Vzz; Nb2's d orbitals hold 4.44 electrons, and dxy + dx²−y² − (dxz + dyz)/2 − dz² is +0.06, with z along the axis of Vzz; Nb3's d orbitals hold 4.43 electrons, and dxy + dx²−y² − (dxz + dyz)/2 − dz² is −0.10, with z along the axis of Vzz. These counts move charge from anions to cations, so they compare only between sites with like neighbours, and to about 0.03 electron. A positive imbalance makes Vzz more positive, but uneven p orbitals, which aren't counted, often outweigh it.", "At Ti, Fe1, Fe2, Fe3 and Fe4, a coarser mesh of k-points may change the gradient by up to a quarter, or by 0.04 × 10²¹ V/m² where it is small.", "At Ti the asymmetry comes out as 0.00, and 49Ti's coupling and highest NQR line as 0.179 and 0.038 MHz. Only Vzz is given as a value, and it shows only that the gradient is near zero, since in a metal so small a one may be mostly the k-mesh's noise."]}, "run_times": {"this_property": ["r²SCAN single point with electric field gradients, 2 runs (12 atoms, spin-polarised): 50 s (500 k-points) and 90 s (1,323 k-points) on 16 vCPUs (AMD EPYC).", "r²SCAN single point (12 atoms, 784 k-points, spin-polarised): 77 s on 16 vCPUs (AMD EPYC).", "Together these used 58 vCPU-minutes."]}}